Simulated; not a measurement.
{"formula": "C15H17NO3", "space_group": "P2_1", "property": "effective masses", "method": {"name": "r²SCAN+rVV10 without spin–orbit coupling or phonons, as the bare bands' conductivity masses, averaged over each edge's carriers at 300 K", "program": "The DFT code and BoltzTraP2 26.3.1"}, "notes": ["A carrier's mass is the harmonic mean over directions.", "The distance to the next band is the least at one k-point, among the states within 0.1 eV of the edge.", "A density-of-states mass gives the effective density of states at 300 K, and can lie under the conductivity mass where a band isn't parabolic.", "Values are capped at 50 mₑ. A heavier mass is only rough, and the interpolation's noise can make it far too light.", "Coordinates of k are in the reciprocal axes of the conventional cell.", "The remaining notes are on the crystal's structure and ground state.", "In a crystal of molecules, the gap in r²SCAN+rVV10 was typically 35 to 45% narrower than by G₀W₀ in our tests."], "structure": {"cell": {"a": 9.989, "b": 5.912, "c": 11.244, "beta": 104.5}, "sites": [["C", "2a", 0.0195, 0, 0.2522], ["C", "2a", 0.0395, 0.2115, 0.3078], ["C", "2a", 0.0592, 0.8005, 0.6374], ["C", "2a", 0.0995, 0.377, 0.7489], ["C", "2a", 0.179, 0.6788, 0.639], ["C", "2a", 0.1892, 0.8138, 0.0058], ["C", "2a", 0.1984, 0.4661, 0.6945], ["C", "2a", 0.2885, 0.4434, 0.0859], ["C", "2a", 0.2947, 0.6942, 0.1085], ["C", "2a", 0.2854, 0.7735, 0.5784], ["C", "2a", 0.2941, 0.6401, 0.4637], ["C", "2a", 0.3775, 0.3364, 0.0145], ["C", "2a", 0.4021, 0.2797, 0.1498], ["C", "2a", 0.4685, 0.8572, 0.7667], ["C", "2a", 0.4859, 0.1607, 0.4142], ["H", "2a", 0.0444, 0.966, 0.5941], ["H", "2a", 0.0963, 0.9333, 0.2084], ["H", "2a", 0.0858, 0.7434, -0.0034], ["H", "2a", 0.1325, 0.3051, 0.3074], ["H", "2a", 0.1164, 0.2121, 0.7924], ["H", "2a", 0.1836, 0.9947, 0.0235], ["H", "2a", 0.1858, 0.3712, 0.0746], ["H", "2a", 0.215, 0.7927, 0.9176], ["H", "2a", 0.2529, 0.4695, 0.4644], ["H", "2a", 0.245, 0.7285, 0.3794], ["H", "2a", 0.2742, 0.7312, 0.1978], ["H", "2a", 0.2659, 0.9526, 0.557], ["H", "2a", 0.2914, 0.3689, 0.6971], ["H", "2a", 0.3393, 0.2023, 0.9497], ["H", "2a", 0.3649, 0.1192, 0.1741], ["H", "2a", 0.3993, 0.7552, 0.1135], ["H", "2a", 0.4552, 0.4453, 0.9921], ["O", "2a", 0.3626, 0.1299, 0.3821], ["O", "2a", 0.3916, 0.0007, 0.7907], ["O", "2a", 0.4398, 0.6188, 0.4703], ["N", "2a", 0.4269, 0.7437, 0.6538]], "relaxed_in": "r²SCAN+rVV10", "starting_structure": "a measured one from the Crystallography Open Database"}, "values": {"electron_mass_mₑ": 3.5, "electron_masses_by_direction_mₑ": {"at 4° from [101]": 2.1, "at 3° from [10−1]": 4.8, "along b": 5.4}, "electron_density_of_states_mass_mₑ": 3.2, "effective_density_of_conduction_states_at_300_K_per_cm3": 1.5e+20, "conduction_bottom_at": "Γ", "distance_to_the_next_conduction_band_eV": 0.07, "hole_mass_mₑ": 36, "hole_masses_by_direction_mₑ": {"along b": 26, "at 16° from [101]": 33, "at 9° from [10−1]": "over 50"}, "hole_density_of_states_mass_mₑ": 17, "effective_density_of_valence_states_at_300_K_per_cm3": 1.7e+21, "valence_top_at": "near k = (0.5, 0.3, 0)", "distance_to_the_next_valence_band_eV": 0.0}, "ground_state": {"method": "r²SCAN+rVV10", "program": "dft", "energy_above_hull_meV_per_atom": 178, "magnetic_order": "none"}, "notes_on_the_results": {"notes": ["Holes, whose edge lies at a point near k = (0.5, 0.3, 0): 26.5 mₑ along b, 33.2 at 16° from [101] and 65 at 9° from [10−1], with a harmonic mean of 36.0. Their density-of-states mass, with all bands and valleys, is 16.5 mₑ. At the edge's own wavevector, the next band lies 0.08 eV lower. Among the states within 0.1 eV of the edge, that vertical distance falls to zero.", "The remaining notes are on the crystal's structure and ground state.", "Its volume ends 5% smaller than in the measured structure from which it began. The calculation leaves out thermal and zero-point expansion."], "on_the_method": {"known_error": "We have no test on crystals of molecules or on bands as narrow as its electrons' and holes', whose masses depend strongly on the functional, and whose real carriers often hop as small polarons."}}, "run_times": {"this_property": ["r²SCAN+rVV10 single point with band energies, 6 runs (72 atoms, 18 k-points): from 13 s (bands at 28 k-points) to 3.8 min (bands at 320 k-points) on 16 vCPUs, summing to 9.8 min.", "BoltzTraP2, band interpolation and Boltzmann transport (72 atoms, 9 bands, 311 irreducible k-points): 4 s on 4 vCPUs (Intel Xeon).", "Together these used 2.6 vCPU-hours."]}}